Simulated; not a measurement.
{"material": "amorphous Zn₆₃Ga₂₀In₁₇ oxide", "family": "amorphous oxide semiconductors", "design": {"base": "Zn", "second": "Ga", "second_percent": 20, "third": "In", "third_percent": 17, "fourth": null, "fourth_percent": 0}, "nominal_atomic_percent": {"Ga": 9.15, "In": 7.78, "O": 54.23, "Zn": 28.83}, "method": "One cell of this glass, which learned potentials quenched from the melt and DFT then relaxed. One cell's values scatter about the glass's. Springs kept the hot anions from pairing. So fast a quench leaves more disorder than a real glass has, and the composition may really crystallise or unmix. VASP then calculated the cells in r²SCAN+rVV10 at one k-point, without spin. A cell counts as relaxed if no force is over 0.15 eV/Å. A learned potential proposes how the ions follow a strain or a field, and directions in which it slides are pinned. That can leave one cell's modulus a fifth too high. The moduli are Voigt's averages, an upper bound. Neighbours are counted within 1.32 times the cation's usual distance to its three nearest anions, and their means are over the cations. The mean bond length averages each kind of bond's median. The formation energy is from the elements' crystals and molecules, whose runs had their own cutoff and k-meshes, with no correction. The electrons' responses are plain r²SCAN's. The spectrum is of independent electrons on a finer mesh, with the empty bands raised by HSE06's shift. Tauc's line is fitted where α is 30,000 to 200,000 per cm, and no gap is given where it ends well below the cells' lowest transitions. The index is at 633 nm, from ε∞ in a finite field, with that spectrum's dispersion.", "check_against_measurements": {"summary": "Against measurements on dense films and bulk glasses of oxides and oxynitrides, this method's mean error, and its root-mean-square error in a change, were: density 1% low and 5% (45 cases); Young's modulus 18% low and 21% (29 cases); index 1% high and 3% (34 cases); dielectric constant κ 3% low and 37% (76 cases); Tauc gap 13% low and 23% (31 cases, and 1 with no value). Over amorphous materials of all sorts, they were 1% high and 2% for 50 bond lengths, and 1% high and 13% for 53 coordination numbers. No formation energy or thermal conductivity was compared.", "properties": {"density": {"bar": "met", "least_change_taken_as_resolved": "12%"}, "Young's modulus": {"bar": "missed, with an error in a change of 21% (23% among films), against a bar of 11% and 64% for predicting no change", "least_change_taken_as_resolved": "26%"}, "refractive index": {"bar": "missed, with an error in a change of 4.1% among films, against a bar of 3.5% and 19% for predicting no change", "least_change_taken_as_resolved": "7%"}, "dielectric constant κ": {"bar": "missed, with an error in a change of 37% (45% among films), against a bar of 15% and 90% for predicting no change", "least_change_taken_as_resolved": "57%"}, "mean bond length": {"bar": "missed, with an error in a change of 2.7% among films, against a bar of 2% and 22% for predicting no change", "least_change_taken_as_resolved": "4%"}, "mean coordination number": {"bar": "missed, with an error in a change of 13% (15% among films), against a bar of 10% and 69% for predicting no change", "least_change_taken_as_resolved": "17%"}}}, "atoms_in_the_cell": {"Ga": 8, "In": 8, "O": 52, "Zn": 28}, "density_g_per_cm3": 5.519, "youngs_modulus_gpa": 88.52, "mean_coordination": 4.318, "mean_bond_length_angstrom": 1.992, "formation_energy_ev_per_atom": -1.662, "bulk_modulus_gpa": 91.918, "shear_modulus_gpa": 33.043, "failures": [], "structure_from_the_learned_potential": {"cubic_cell_side_angstrom": 10.796, "positions_angstrom": {"Ga": [[2.694, 5.386, 4.689], [7.388, 8.157, 5.854], [1.959, 4.887, 1.599], [7.292, 3.016, 6.906], [5.871, 1.206, 10.055], [7.879, 3.576, 10.302], [1.653, 6.141, 7.717], [9.705, 7.501, 3.698]], "In": [[1.915, 8.377, 2.109], [9.534, 4.428, 3.676], [1.231, 2.658, 3.995], [4.685, 10.216, 7.085], [3.284, 3.981, 9.968], [5.829, 8.749, 0.96], [6.303, 5.177, 4.998], [4.23, 0.572, 2.302]], "O": [[9.49, 4.313, 10.779], [7.328, 1.888, 0.215], [5.428, 9.749, 3.034], [9.295, 10.39, 8.055], [5.522, 3.248, 6.059], [3.774, 9.002, 8.502], [6.052, 7.132, 2.215], [2.446, 10.471, 1.668], [5.046, 10.677, 0.321], [2.29, 3.721, 5.618], [8.465, 7.499, 7.252], [5.445, 2.225, 2.575], [2.539, 3.241, 8.24], [7.5, 4.632, 3.369], [1.837, 10.698, 9.581], [8.052, 2.822, 8.607], [2.353, 6.568, 6.071], [0.648, 9.226, 6.733], [0.528, 8.449, 3.819], [6.103, 7.765, 9.877], [7.949, 1.54, 6.071], [3.244, 0.945, 6.879], [3.119, 1.648, 3.865], [5.924, 7.176, 5.335], [7.723, 9.681, 1.242], [10.258, 3.163, 5.208], [0.218, 1.74, 7.677], [7.72, 4.748, 6.475], [9.186, 6.831, 2.014], [4.765, 2.636, 10.341], [3.131, 5.916, 8.972], [3.149, 7.236, 3.44], [3.443, 9.402, 5.383], [0.141, 5.146, 7.632], [9.341, 7.607, 9.953], [0.039, 9.418, 1.449], [3.766, 4.947, 1.09], [3.446, 8.122, 0.474], [6.51, 9.696, 6.261], [5.992, 0.596, 8.355], [8.403, 8.637, 4.373], [1.049, 7.59, 8.761], [9.864, 6.102, 4.828], [0.574, 0.598, 4.708], [10.074, 1.179, 0.021], [1.652, 3.508, 0.438], [4.409, 4.88, 4.05], [1.093, 6.448, 0.999], [6.732, 4.74, 0.336], [1.526, 4.773, 3.35], [10.434, 2.9, 2.578], [8.85, 0.456, 3.167]], "Zn": [[7.672, 7.458, 9.023], [4.466, 7.307, 9.158], [9.212, 8.583, 0.827], [10.062, 6.097, 0.225], [7.373, 9.922, 3.277], [3.733, 2.899, 6.756], [9.365, 5.732, 6.7], [5.523, 3.498, 1.189], [2.095, 7.102, 10.299], [10.643, 2.933, 0.659], [2.004, 1.413, 8.436], [4.456, 6.168, 2.381], [3.4, 9.923, 10.424], [10.648, 0.18, 6.584], [9.172, 1.643, 4.629], [4.693, 8.335, 4.255], [1.75, 8.294, 5.373], [4.672, 2.892, 4.182], [0.631, 3.457, 6.866], [7.416, 5.845, 1.799], [0.828, 0.082, 0.445], [9.533, 1.415, 8.929], [7.596, 0.091, 7.336], [1.9, 9.284, 8.162], [8.51, 0.754, 1.22], [10.59, 10.277, 3.273], [2.518, 0.286, 5.155], [10.056, 8.534, 8.201]]}}, "structure_relaxed_by_dft": {"cubic_cell_side_angstrom": 10.759, "positions_angstrom": {"Ga": [[2.671, 5.386, 4.662], [7.353, 8.114, 5.833], [1.953, 4.888, 1.6], [7.25, 2.989, 6.885], [5.858, 1.192, 10.015], [7.857, 3.587, 10.251], [1.653, 6.094, 7.721], [9.68, 7.501, 3.703]], "In": [[1.909, 8.356, 2.11], [9.565, 4.479, 3.594], [1.205, 2.644, 3.99], [4.66, 10.218, 7.032], [3.317, 3.973, 9.962], [5.782, 8.686, 0.966], [6.29, 5.136, 4.971], [4.221, 0.573, 2.276]], "O": [[9.46, 4.315, 0.002], [7.297, 1.907, 0.233], [5.376, 9.699, 3.026], [9.254, 10.344, 8.035], [5.487, 3.226, 6.043], [3.786, 8.994, 8.467], [6.064, 7.098, 2.246], [2.428, 10.446, 1.654], [5.049, 10.621, 0.32], [2.257, 3.713, 5.593], [8.445, 7.478, 7.227], [5.494, 2.165, 2.626], [2.542, 3.258, 8.236], [7.502, 4.592, 3.354], [1.829, 10.662, 9.531], [8.035, 2.805, 8.575], [2.329, 6.544, 6.07], [0.622, 9.193, 6.708], [0.54, 8.449, 3.809], [6.092, 7.71, 9.849], [7.91, 1.523, 6.028], [3.208, 0.959, 6.836], [3.09, 1.648, 3.813], [5.881, 7.123, 5.337], [7.676, 9.629, 1.232], [10.186, 3.199, 5.173], [0.209, 1.735, 7.639], [7.658, 4.746, 6.498], [9.198, 6.752, 2.031], [4.71, 2.57, 10.398], [3.167, 5.89, 8.94], [3.126, 7.18, 3.437], [3.424, 9.366, 5.372], [0.119, 5.122, 7.659], [9.321, 7.565, 9.918], [0.03, 9.376, 1.443], [3.765, 4.915, 1.111], [3.484, 8.121, 0.518], [6.466, 9.668, 6.206], [5.966, 0.643, 8.289], [8.363, 8.626, 4.354], [1.079, 7.571, 8.756], [9.842, 6.101, 4.835], [0.561, 0.609, 4.685], [10.029, 1.16, 0.012], [1.628, 3.539, 0.403], [4.388, 4.842, 4.037], [1.127, 6.475, 0.996], [6.681, 4.736, 0.314], [1.454, 4.775, 3.34], [10.389, 2.862, 2.555], [8.789, 0.462, 3.149]], "Zn": [[7.658, 7.4, 8.989], [4.489, 7.286, 9.044], [9.167, 8.535, 0.831], [10.089, 6.082, 0.196], [7.307, 9.906, 3.277], [3.7, 2.92, 6.735], [9.326, 5.692, 6.683], [5.59, 3.427, 1.235], [2.174, 7.099, 10.268], [10.613, 2.904, 0.633], [1.988, 1.431, 8.407], [4.475, 6.123, 2.394], [3.397, 9.91, 10.371], [10.579, 0.186, 6.535], [9.087, 1.708, 4.559], [4.671, 8.286, 4.254], [1.732, 8.261, 5.367], [4.646, 2.853, 4.186], [0.589, 3.451, 6.834], [7.412, 5.813, 1.778], [0.821, 0.073, 0.432], [9.494, 1.399, 8.892], [7.572, 0.068, 7.292], [1.909, 9.259, 8.106], [8.47, 0.739, 1.213], [10.525, 10.259, 3.255], [2.494, 0.28, 5.111], [10.037, 8.494, 8.177]]}}, "run_times": ["melt and quench on the learned potential PET-MAD-S 1.6 (with VASP's single points, to correct its pressure), 6 runs (96 to 103 atoms): 2,869 to 5,038 s each on 16 vCPUs (AMD EPYC, Intel Xeon).", "r²SCAN+rVV10 relaxation in VASP, 6 runs (96 to 103 atoms): 859 to 4,167 s each on 16 vCPUs (AMD EPYC, Intel Xeon).", "r²SCAN response to a field in VASP, 4 runs (96 to 103 atoms): 2,244 to 3,612 s each on 16 vCPUs (AMD EPYC).", "r²SCAN+rVV10 force constants in VASP, 4 runs (96 to 103 atoms): 1,276 to 2,403 s each on 16 vCPUs (AMD EPYC, Intel Xeon).", "r²SCAN+rVV10 elastic constants in VASP, 6 runs (96 to 103 atoms): 2,217 to 3,230 s each on 16 vCPUs (AMD EPYC).", "HSE06 levels in VASP, 4 runs (96 to 103 atoms): 307 to 492 s each on 16 vCPUs (AMD EPYC).", "r²SCAN optical spectrum in VASP, 4 runs (96 to 103 atoms): 1,673 to 2,640 s each on 16 vCPUs (AMD EPYC, Intel Xeon)."]}